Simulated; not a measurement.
{"formula": "RbCaH3", "space_group": "Pm-3m", "property": "band gap", "method": {"name": "HSE06, without phonons or spin–orbit coupling, but for the values that name the coupling", "program": "dft"}, "values": {"band_gap_eV": 4.46, "gap_type": "direct", "valence_top_at": "M", "conduction_bottom_at": "M", "least_direct_gap_eV": 4.46, "band_gap_with_spin_orbit_eV": 4.45}, "structure": {"cell": {"a": 4.515}, "sites": [["Rb", "1a", 0, 0, 0], ["Ca", "1b", 0.5, 0.5, 0.5], ["H", "3c", 0, 0.5, 0.5]], "relaxed_in": "r²SCAN", "starting_structure": "a measured one from the Crystallography Open Database"}, "ground_state": {"method": "r²SCAN", "program": "dft", "energy_above_hull_meV_per_atom": 9, "band_gap_eV": 3.77, "magnetic_order": "none"}, "notes_on_the_results": {"notes": ["The gap with spin–orbit coupling is HSE06's, less the 0.01 eV that the coupling takes from the gap in r²SCAN on this structure."], "on_the_method": {"known_error": "In our tests on crystals other than halides to which it gave 4 to 6 eV, HSE06 missed 14 measured band gaps by 0.4 eV on average, nearly always too narrow, and 28 edges of absorption by as much, either way."}}, "run_times": {"this_property": ["HSE06 single point with band energies (5 atoms, 54 k-points, bands at 2 k-points): 6 s on 16 vCPUs (AMD EPYC).", "r²SCAN+SOC single point with band energies (5 atoms, 5×5×5 k-mesh, with a search for the band edges over many further k-points): 4 s on 16 vCPUs (AMD EPYC).", "Together these used 2.7 vCPU-minutes.", "Of these, the runs added for a study of the band edges with spin–orbit coupling (methods run: r²SCAN+SOC) used 64 vCPU-seconds.", "A calculation may also rest on runs that weren't added for it."]}}